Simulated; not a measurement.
{"formula": "Li3TaSeS3", "space_group": "R3m", "property": "Bader charges", "method": {"name": "r²SCAN+rVV10, with Bader's analysis of the density", "program": "our DFT code", "known_error": "In our tests on over 100 crystals, our DFT code's and VASP's mean charges of an element differed by 0.01 e in the median, and by about 0.3 e at most, in perchlorates, where our DFT code's match a calculation with all the electrons."}, "notes": ["A Bader charge is not an oxidation state: in a salt it's usually smaller, and in an alloy it also counts how the atoms share the space.", "Our own script averages the atoms' charges, and gives any maximum of the density on a bond between two like atoms of a non-metal or metalloid to those atoms.", "The values leave out spin–orbit coupling.", "The remaining notes are on the crystal's structure and ground state.", "The gap in r²SCAN+rVV10 is typically 20 to 30% too narrow, by our tests."], "values": {"mean_charges_e": {"Li": 0.89, "Ta": 1.93, "Se": -1.09, "S": -1.17}, "mean_basin_volumes_Å3": {"Li": 3.9, "Ta": 15.0, "Se": 48.9, "S": 42.0}}, "structure": {"cell": {"a": 8.664, "c": 10.182}, "sites": [["Li", "9b", 0.1638, 0.8362, 0], ["Ta", "3a", 0, 0, 0.1698], ["Se", "3a", 0, 0, 0.4052], ["S", "9b", 0.1913, 0.8087, 0.7601]], "relaxed_in": "r²SCAN+rVV10", "starting_structure": "a calculated one from the Open Quantum Materials Database"}, "ground_state": {"method": "r²SCAN+rVV10", "program": "our DFT code", "energy_above_hull_meV_per_atom": 87, "magnetic_order": "none"}, "notes_on_the_results": {"notes": ["The basins leave out 9% of the cell, where the density is under 0.001 electrons per bohr³."]}, "run_times": {"this_property": ["Our DFT code, r²SCAN+rVV10 single point with Bader charges (8 atoms, 196 k-points): 28 s on 4 vCPUs (Intel Xeon)."]}}